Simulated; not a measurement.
{"formula": "BaMn2Sn2", "space_group": "I4/mmm", "property": "phonon spectrum", "method": {"name": "harmonic phonons by finite displacements in r²SCAN", "program": "The DFT code for the forces and phonopy 4.13 for the interpolation, with our own scripts for the force constants and sums", "known_error": "In our tests on crystals that r²SCAN makes magnetic metals, the highest optical frequency at Γ, without any longitudinal shift, was typically 4% from the measured one and at worst 19% (12 crystals), but it gave a stable ferromagnet (hcp Co) a large imaginary mode in two programs."}, "notes": ["The force constants are from frozen waves at 10 distinct wavevectors, on a superlattice that is at least 13 Å across.", "The electrons are smeared by 0.15 eV, which weakens any anomaly that comes from the Fermi surface.", "The sums over the modes are given whether or not the crystal survives to each temperature, and leave out anharmonicity, thermal expansion, the electrons' part and the spins' part.", "The k-points can move a metal's low modes far: in our tests a denser mesh raised one by half in one metal, and made a large imaginary one real in another.", "An instability that the Fermi surface causes between the calculated wavevectors could be missed, as could a weak one to a uniform strain.", "The Debye temperature is that of a Debye spectrum with the same mean frequency, and can lie far from the usual one, which rests on the sound waves.", "The dispersion's lines are in the reciprocal axes of the conventional cell, and run from Γ up to the wave that doubles the primitive cell. A point with * is interpolated, which is least sure for the lowest branches, and can make a real mode imaginary.", "Wavevectors q are in the reciprocal axes of the conventional cell.", "The values leave out spin–orbit coupling.", "The remaining notes are on the crystal's structure and ground state.", "r²SCAN can give a metal moments that are too large, or that the real one lacks, and can choose the wrong order.", "r²SCAN's large moments on Mn made several metals' volumes over 5% too large in our tests."], "caution": "Some of these results are doubtful; see the notes after them.", "structure": {"cell": {"a": 4.752, "c": 11.771}, "sites": [["Ba", "2a", 0, 0, 0], ["Mn", "4d", 0, 0.5, 0.25], ["Sn", "4e", 0, 0, 0.3735]], "relaxed_in": "r²SCAN", "starting_structure": "a calculated one from the Materials Project"}, "values": {"has_imaginary_modes": false, "highest_frequency_cm-1": 189, "optical_frequencies_at_gamma_cm-1": [42, 42, 88, 95, 95, 141, 157, 176, 176, 188, 188, 189], "frequencies_at_zone_boundary_cm-1": {"q = (0, 0, 1)": [36, 36, 59, 59, 80, 84, 84, 102, 105, 156, 181, 181, 185, 185, 189], "q = (1/2, 1/2, 0)": [48, 74, 79, 82, 97, 99, 100, 120, 126, 159, 160, 171, 175, 178, 184], "q = (1/2, 0, 1/2)": [52, 53, 63, 71, 83, 83, 108, 110, 124, 160, 163, 181, 182, 182, 184]}, "dispersion_cm-1": {"(ζ, 0, 0)": {"ζ = 0": [0, 0, 0, 42, 42, 88, 95, 95, 141, 157, 176, 176, 188, 188, 189], "ζ = 1/4*": [34, 41, 47, 66, 75, 83, 92, 92, 140, 156, 173, 178, 184, 186, 187], "ζ = 1/2": [52, 53, 64, 76, 81, 83, 104, 111, 125, 161, 162, 180, 181, 183, 184], "ζ = 3/4*": [46, 57, 60, 68, 83, 85, 88, 108, 113, 155, 174, 181, 182, 183, 187], "ζ = 1": [36, 36, 59, 59, 80, 84, 84, 102, 105, 156, 181, 181, 185, 185, 189]}, "(ζ, ζ, 0)": {"ζ = 0": [0, 0, 0, 42, 42, 88, 95, 95, 141, 157, 176, 176, 188, 188, 189], "ζ = 1/8*": [26, 31, 45, 53, 58, 84, 91, 97, 141, 156, 175, 177, 186, 187, 187], "ζ = 1/4": [46, 56, 69, 77, 83, 87, 88, 99, 137, 155, 170, 175, 182, 184, 186], "ζ = 3/8*": [50, 69, 76, 78, 92, 100, 103, 111, 127, 157, 164, 172, 179, 179, 185], "ζ = 1/2": [48, 74, 79, 82, 97, 99, 100, 120, 126, 159, 160, 171, 175, 178, 184]}, "(0, 0, ζ)": {"ζ = 0": [0, 0, 0, 42, 42, 88, 95, 95, 141, 157, 176, 176, 188, 188, 189], "ζ = 1/4*": [15, 15, 26, 44, 44, 89, 94, 94, 138, 157, 177, 177, 187, 187, 189], "ζ = 1/2": [27, 27, 49, 49, 51, 90, 90, 92, 130, 156, 179, 179, 186, 186, 189], "ζ = 3/4*": [34, 34, 55, 55, 71, 86, 86, 95, 118, 156, 180, 180, 185, 185, 189], "ζ = 1": [36, 36, 59, 59, 80, 84, 84, 102, 105, 156, 181, 181, 185, 185, 189]}}, "density_of_states": {"bin_width_cm-1": 10, "percent_of_modes": [0, 0, 0, 1, 4, 7, 5, 8, 12, 8, 5, 4, 3, 2, 0, 6, 4, 12, 18]}, "mean_frequency_cm-1": 120, "mean_frequency_by_element_cm-1": {"Ba": 83, "Mn": 147, "Sn": 110}, "debye_temperature_of_the_mean_frequency_K": 229, "widest_gap_cm-1": 14, "branch_groups": [{"branches": 9, "range_cm-1": [0, 141], "kinetic_energy_percent": {"Sn": 49, "Ba": 33, "Mn": 18}}, {"branches": 6, "range_cm-1": [155, 189], "kinetic_energy_percent": {"Mn": 73, "Sn": 27}}], "zero_point_energy_meV_per_atom": 22.2, "vibrational_free_energy_meV_per_atom": {"50 K": 21, "100 K": 15, "200 K": -11, "298 K": -49, "600 K": -209, "1000 K": -481}, "vibrational_entropy_J_per_K_mol_atoms": {"50 K": 6.4, "100 K": 17.2, "200 K": 32.1, "298 K": 41.6, "600 K": 58.8, "1000 K": 71.4}, "isochoric_heat_capacity_J_per_K_mol_atoms": {"50 K": 11.2, "100 K": 19.3, "200 K": 23.3, "298 K": 24.2, "600 K": 24.7, "1000 K": 24.9}, "isochoric_specific_heat_at_298_K_J_per_g_K": 0.249, "mean_on_site_force_constant_N_per_m": {"Ba": 59, "Mn": 77, "Sn": 101}, "rms_displacement_along_one_axis_at_298_K_Å": {"Ba": 0.099, "Mn": 0.112, "Sn": 0.102}, "rms_displacement_along_one_axis_at_0_K_Å": {"Ba": 0.04, "Mn": 0.05, "Sn": 0.04}, "rms_displacement_by_axis_at_298_K_Å": {"Ba": {"c": 0.107, "perpendicular to c": 0.095}, "Mn": {"c": 0.097, "perpendicular to c": 0.119}, "Sn": {"c": 0.101, "perpendicular to c": 0.103}}}, "ground_state": {"method": "r²SCAN", "program": "dft", "energy_above_hull_meV_per_atom": 0, "magnetic_order": "antiferromagnetic"}, "notes_on_the_results": {"notes": ["The zone's boundary is listed only where a wave doubles the cell. The softest mode there has 60% of its kinetic energy on Sn, 27% on Mn and 12% on Ba, and moves the atoms mostly perpendicular to c.", "It's calculated as a metal, without LO–TO splitting, so if the real crystal has a gap, the top of each band of modes may be too low.", "The forces are those of its calculated antiferromagnetic order at 0 K."]}, "run_times": {"this_property": ["r²SCAN single point (5 atoms, 1,024 k-points, spin-polarised): 86 s on 4 vCPUs (Intel Xeon).", "r²SCAN single point, 35 runs (spin-polarised): from 28 s (5 atoms, 1,024 k-points) to 10 min (20 atoms, 256 k-points) on 16 vCPUs, summing to 2.2 h.", "phonopy, phonon spectrum and thermal properties from given force constants (5 atoms): 2 s on 4 vCPUs (AMD EPYC).", "phonopy, phonon density of states from given force constants (5 atoms): 2 s on 4 vCPUs (AMD EPYC).", "phonopy, phonon dispersion from given force constants (5 atoms): 2 s on 4 vCPUs (AMD EPYC).", "Together these used 35 vCPU-hours."]}}